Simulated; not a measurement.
{"formula": "Eu4Ir", "space_group": "I4_1/amd", "property": "magnetic moments under pressure", "method": {"name": "r²SCAN, from cells of slightly less and more volume with the shape and atoms relaxed, at 0 K", "program": "dft", "known_error": "In our tests of r²SCAN on three strongly magnetic metals, the net moment's fall with pressure was within 12% of the measured one in two of them, but three times too small in YFe₂, and in 29 crystals whose d ln m/d ln V was 1 or more, another meta-GGA found no magnetic order in half, and typically differed by a factor of two in the rest."}, "notes": ["The values leave out spin–orbit coupling.", "The remaining notes are on the crystal's structure and ground state.", "r²SCAN puts Eu's filled 4f levels too high, which narrows the gap of a compound of divalent Eu or closes it, and its volume can be 5% too small.", "r²SCAN can choose the wrong magnetic order in a metal."], "caution": "The crystal's structure or ground state is in some doubt; see the notes after the results.", "values": {"log_moment_slope_with_log_volume": -0.04, "hydrostatic_bulk_modulus_GPa": 25.6}, "structure": {"origin_choice": 2, "cell": {"a": 9.083, "c": 8.394}, "sites": [["Eu", "16h", 0, 0.0567, 0.197], ["Ir", "4a", 0, 0.75, 0.125]], "relaxed_in": "r²SCAN", "starting_structure": "a measured one from the Crystallography Open Database"}, "ground_state": {"method": "r²SCAN", "program": "dft", "energy_above_hull_meV_per_atom": 0, "magnetic_order": "ferromagnetic"}, "notes_on_the_results": {"notes": ["With 2% less and more volume (steps of 0.02 in ln V), and the shape and atoms relaxed, in the same magnetic order, the pressure changes by +0.53 and −0.49 GPa, which is a bulk modulus of 25.6 GPa. Each 1% of volume changes a by 0.24% and c by 0.53%.", "The integral of the spin density's size, which is 5.97 μB per atom, changes by +0.10% when squeezed and by −0.08% when stretched, so d ln m/d ln V is −0.04. The net moment changes by +0.040 and −0.035 μB per formula unit.", "The remaining notes are on the crystal's structure and ground state.", "Its volume ends 7% smaller than in the measured structure from which it began, which is beyond the usual error.", "Spin–orbit coupling takes the ground state's density of states at the Fermi level from 0.90 to 1.35 per eV per atom. So large a change may come from a sharp peak, and is then unreliable."]}, "run_times": {"this_property": ["r²SCAN relaxation in a fixed cell, 7 runs (10 atoms, 256 k-points, spin-polarised): from 28 s (1 step) to 57 s (3 steps) on 16 vCPUs (AMD EPYC), summing to 4.7 min."]}}